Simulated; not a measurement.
{"material": "amorphous SiO₂/largely crystalline HfO₂ with an oxide layer of 75% Sc and 25% Be", "family": "dipole layers between amorphous silica and largely crystalline hafnia", "design": {"dopant": "Be", "codopant": "Sc", "share": 75}, "added_cations_1e14_per_cm2": {"Be": 1.81, "Sc": 5.44}, "method": "Learned potentials made this structure. NEP89 quenched the two films, and PET-MAD relaxed them, and then, with every mass set to 25 u, melted the middle of the stack at 5000 K, held it at 3200 K for 4.5 ps, cooled it to 1400 K in 9 ps and then to 100 K, and relaxed it. r²SCAN at 500 eV (PAW, Γ point, dipole correction) then relaxed it for up to 12 steps, towards 0.12 eV/Å. Atoms tagged 0 stayed where the potentials put them, and those tagged 2 moved as one body. The undoped stacks' and crystalline oxides' values were calculated beforehand in the DFT code, with the same PAW files. A threshold shift is the vacuum step of a blank, which is the same stack with a layer of HfO₂, less this stack's.", "check_against_measurements": "This method missed its check: for six elements, differences between mean shifts were 0.32 V off, where 0.25 was allowed and predicting no change gives 0.44. That supports a large change's direction, and not its size. The other quantities are unchecked. No measured shift was compared for Be. Measured with Sc alone, in other stacks: −0.05 V for a whole film of its oxide, with fixed charge taken out (Adachi et al., ECS Transactions 11(4), 157, 2007).", "limits": "There is no silicon channel, gate metal or fixed charge, and the layer was put at the interface by hand. The potentials have no explicit long-range electrostatics. PET-MAD's energies favour large dipoles more than r²SCAN's do, so it probably exaggerates differences between layers. The slab's free faces can set its gap. The melt's height is fixed by an assumed volume for each oxide, which the added thickness mostly repeats.", "note": "This is one small glass. Its step scatters from glass to glass by 0.6 to 1.2 V, depending on the layer, so only the mean of many is a prediction. A state's shares are as the DFT code divides it among the atoms, and another division would give other shares.", "zero_of_the_shifts": "The blank only adds HfO₂ to HfO₂, which should shift nothing, yet its vacuum step lies 0.26 ± 0.05 V from that of the stack with no layer, for an unknown cause. So the zero of these shifts is unsure by about that much, and those from the blank were mostly more negative than the measured ones. This layer's mean shift is negative from the blank and positive from the stack with no layer, so the calculation doesn't show which way it moves a threshold.", "threshold_shift_of_all_cells_V": {"mean": -0.103, "standard_error": 0.061, "cells": 128, "mean_from_the_stack_with_no_layer": 0.162}, "r2SCAN": {"vacuum_step_hafnia_less_silica_eV": -1.43, "slab_gap_eV": 4.075, "highest_filled_state_shares": {"O": 0.95, "Si": 0.0, "Hf": 0.05, "Sc": 0.0, "Be": 0.0}, "lowest_empty_state_shares": {"O": 0.38, "Si": 0.0, "Hf": 0.52, "Sc": 0.09, "Be": 0.0}, "threshold_shift_V": 0.696, "largest_force_left_eV_per_angstrom": 0.117, "dopants": {"Be": {"effective_coordination_number": 3.34, "oxygen_bond_angstrom": 1.592, "share_of_its_oxygens_on_Si": 0.43, "share_of_its_oxygens_on_Hf": 0.86}, "Sc": {"effective_coordination_number": 4.79, "oxygen_bond_angstrom": 2.069, "share_of_its_oxygens_on_Si": 0.37, "share_of_its_oxygens_on_Hf": 0.53}}, "Si_O_Si_bridges": 41, "oxygens_on_one_Si": 14, "O_O_bonds": 0}, "structure_from_the_learned_potentials": {"cell_angstrom": [10.5, 10.5, 29.0], "elements": "O O Si O O O O O O O Si O O O Si Si O O Si Si O O Si Si O O Si O Si Si O Si Si Si Si Si O Si Si O Si O Si O O O O O Si O O O O O O Si O O O O O O O Si O O Si O O O O O O Hf Hf Hf O O O Hf O O O O O Hf O O O Hf Hf Hf O O O Hf O O O O O Hf O O O O O O O Hf O O O O Hf O Hf O O Hf Hf O O O Hf O O O O O Hf O Hf Hf Hf Hf O Hf O O O Hf O Hf Sc Sc O O O O O O Be Sc O Sc Sc O O Sc O O Be", "tags": "1010001011010010111101101000001110001111111110101111000010000010000101112211222121112211111212222121121221212212111112122111222222211112111222211111111111111111111", "positions_angstrom": [[8.482, 8.705, 10.345], [10.096, 2.97, 6.361], [1.107, 9.976, 11.615], [10.276, 7.886, 8.484], [8.275, 9.634, 7.841], [0.673, 5.413, 7.603], [8.26, 4.992, 10.549], [6.567, 9.819, 5.696], [1.273, 6.2, 9.993], [10.334, 9.121, 12.157], [7.968, 6.648, 6.71], [5.276, 4.817, 16.001], [10.433, 0.871, 7.906], [6.603, 4.826, 8.702], [5.832, 6.21, 16.596], [10.237, 1.318, 6.351], [1.585, 5.14, 12.377], [8.211, 8.613, 17.249], [7.246, 1.19, 11.246], [2.294, 5.387, 10.965], [8.426, 7.992, 5.854], [5.896, 4.268, 11.317], [6.028, 3.482, 15.462], [3.906, 7.888, 8.26], [3.628, 6.231, 11.24], [9.047, 0.356, 5.727], [1.273, 0.52, 8.737], [5.052, 3.951, 6.881], [8.095, 9.594, 6.228], [8.754, 8.41, 8.793], [8.113, 8.326, 13.082], [4.752, 7.34, 11.043], [3.114, 2.478, 9.962], [2.573, 0.771, 6.197], [4.541, 2.48, 7.331], [5.128, 10.182, 6.361], [1.078, 0.892, 12.441], [0.012, 4.86, 12.722], [8.745, 9.211, 11.851], [8.346, 0.262, 12.053], [6.703, 5.214, 10.282], [4.718, 6.589, 17.743], [5.693, 3.384, 12.652], [2.783, 3.987, 10.354], [9.636, 6.172, 12.514], [2.347, 10.496, 7.632], [4.028, 0.043, 13.412], [4.578, 6.407, 8.111], [9.082, 3.617, 10.323], [10.098, 3.666, 11.619], [6.166, 6.708, 10.595], [8.129, 2.288, 10.417], [7.896, 7.128, 8.279], [5.435, 1.147, 7.043], [3.135, 2.264, 6.535], [9.962, 4.317, 7.323], [6.217, 0.189, 10.536], [4.354, 2.448, 8.938], [2.32, 7.533, 8.021], [6.473, 6.124, 6.353], [8.878, 5.3, 6.6], [1.109, 0.936, 5.516], [4.248, 8.379, 9.808], [0.96, 6.769, 8.497], [9.624, 3.639, 8.77], [4.681, 8.892, 7.246], [5.628, 5.337, 7.504], [1.761, 1.957, 9.265], [3.78, 10.468, 5.437], [2.423, 9.115, 11.918], [3.462, 1.416, 11.135], [0.982, 10.075, 9.993], [5.747, 5.679, 21.552], [7.002, 2.177, 23.133], [8.942, 6.959, 18.123], [2.894, 2.634, 16.441], [8.47, 5.681, 21.739], [5.748, 2.178, 21.551], [5.71, 0.428, 23.508], [6.22, 9.218, 19.509], [5.708, 7.434, 23.508], [9.44, 7.366, 15.016], [1.723, 0.313, 19.904], [4.857, 2.318, 15.476], [0.455, 3.93, 23.5], [9.586, 7.43, 22.026], [9.616, 1.984, 17.621], [9.823, 7.597, 19.816], [1.923, 1.944, 18.042], [0.35, 1.877, 19.366], [7.76, 8.68, 15.172], [7.004, 9.176, 23.133], [4.509, 2.056, 17.98], [3.222, 2.18, 21.748], [5.75, 9.174, 21.55], [9.584, 3.929, 22.025], [0.456, 0.429, 23.501], [4.671, 7.54, 19.93], [8.472, 9.178, 21.74], [4.62, 4.053, 19.906], [7.185, 7.44, 19.493], [4.334, 7.432, 22.038], [9.552, 5.131, 17.187], [8.151, 7.428, 23.556], [2.896, 3.93, 23.56], [1.829, 2.042, 14.874], [5.708, 3.932, 23.509], [9.644, 0.275, 19.785], [8.149, 3.93, 23.552], [1.747, 9.178, 23.133], [7.056, 3.846, 19.309], [0.454, 7.429, 23.501], [1.513, 9.799, 14.615], [0.304, 9.871, 17.632], [5.833, 5.798, 19.442], [4.148, 3.316, 13.032], [5.7, 2.384, 19.504], [0.498, 5.674, 21.544], [6.631, 10.274, 15.366], [1.748, 5.677, 23.132], [7.003, 5.68, 23.133], [2.613, 8.682, 18.67], [4.686, 0.416, 19.969], [6.881, 0.536, 18.436], [9.585, 0.43, 22.027], [3.22, 9.182, 21.748], [2.896, 0.43, 23.563], [3.22, 5.681, 21.746], [0.495, 2.177, 21.546], [8.151, 0.428, 23.555], [4.336, 0.43, 22.039], [4.98, 9.279, 17.956], [5.484, 0.622, 16.652], [0.738, 9.043, 19.404], [3.184, 0.206, 18.543], [4.336, 3.932, 22.036], [9.394, 10.178, 15.401], [0.744, 5.659, 15.838], [7.087, 5.77, 17.617], [0.497, 9.175, 21.546], [8.468, 2.179, 21.739], [1.749, 2.179, 23.132], [2.894, 7.43, 23.561], [8.545, 3.636, 17.937], [8.949, 0.099, 17.495], [0.448, 8.631, 15.875], [6.349, 1.928, 12.374], [2.128, 4.43, 16.489], [7.128, 2.912, 16.519], [6.55, 3.865, 13.979], [1.775, 7.213, 15.054], [9.743, 3.565, 19.689], [9.193, 7.155, 13.492], [3.034, 1.72, 13.175], [6.289, 7.32, 15.547], [3.035, 8.783, 13.784], [4.534, 10.152, 11.448], [0.03, 4.517, 14.318], [4.851, 8.282, 12.336], [0.335, 0.79, 14.346], [0.314, 7.234, 17.363], [3.507, 0.312, 16.517], [4.017, 7.919, 18.468]]}, "structure_after_r2SCAN": {"cell_angstrom": [10.5, 10.5, 29.0], "elements": "O O Si O O O O O O O Si O O O Si Si O O Si Si O O Si Si O O Si O Si Si O Si Si Si Si Si O Si Si O Si O Si O O O O O Si O O O O O O Si O O O O O O O Si O O Si O O O O O O Hf Hf Hf O O O Hf O O O O O Hf O O O Hf Hf Hf O O O Hf O O O O O Hf O O O O O O O Hf O O O O Hf O Hf O O Hf Hf O O O Hf O O O O O Hf O Hf Hf Hf Hf O Hf O O O Hf O Hf Sc Sc O O O O O O Be Sc O Sc Sc O O Sc O O Be", "tags": "1010001011010010111101101000001110001111111110101111000010000010000101112211222121112211111212222121121221212212111112122111222222211112111222211111111111111111111", "positions_angstrom": [[8.526, 8.733, 10.341], [10.096, 2.97, 6.361], [1.155, 10.045, 11.599], [10.276, 7.886, 8.484], [8.275, 9.634, 7.841], [0.673, 5.413, 7.603], [8.295, 5.053, 10.534], [6.567, 9.819, 5.696], [1.276, 6.204, 9.992], [10.386, 9.202, 12.17], [7.968, 6.648, 6.71], [5.435, 4.929, 15.817], [10.433, 0.871, 7.906], [6.603, 4.826, 8.702], [5.967, 6.328, 16.419], [10.237, 1.318, 6.351], [1.648, 5.15, 12.369], [8.32, 8.786, 17.138], [7.27, 1.214, 11.203], [2.324, 5.405, 10.943], [8.426, 7.992, 5.854], [5.908, 4.264, 11.217], [6.189, 3.58, 15.31], [3.906, 7.888, 8.26], [3.654, 6.257, 11.199], [9.047, 0.356, 5.727], [1.273, 0.52, 8.737], [5.052, 3.951, 6.881], [8.095, 9.594, 6.228], [8.754, 8.41, 8.793], [8.176, 8.372, 13.027], [4.773, 7.372, 11.025], [3.114, 2.492, 9.951], [2.573, 0.771, 6.197], [4.541, 2.48, 7.331], [5.128, 10.182, 6.361], [1.125, 0.993, 12.366], [0.068, 4.924, 12.704], [8.807, 9.279, 11.821], [8.384, 0.32, 12.029], [6.737, 5.256, 10.256], [4.84, 6.708, 17.546], [5.73, 3.415, 12.564], [2.794, 4.007, 10.321], [9.737, 6.259, 12.47], [2.347, 10.496, 7.632], [4.139, 0.104, 13.388], [4.578, 6.407, 8.111], [9.101, 3.664, 10.327], [10.115, 3.722, 11.627], [6.193, 6.74, 10.594], [8.143, 2.346, 10.428], [7.896, 7.128, 8.279], [5.435, 1.147, 7.043], [3.135, 2.264, 6.535], [9.962, 4.317, 7.323], [6.284, 0.191, 10.468], [4.354, 2.448, 8.938], [2.32, 7.533, 8.021], [6.473, 6.124, 6.353], [8.878, 5.3, 6.6], [1.109, 0.936, 5.516], [4.265, 8.399, 9.793], [0.96, 6.769, 8.497], [9.624, 3.639, 8.77], [4.681, 8.892, 7.246], [5.628, 5.337, 7.504], [1.762, 1.955, 9.272], [3.78, 10.468, 5.437], [2.487, 9.212, 11.894], [3.505, 1.442, 11.118], [0.979, 10.072, 9.983], [5.877, 5.806, 21.349], [7.132, 2.304, 22.93], [9.053, 7.118, 17.982], [3.043, 2.812, 16.302], [8.6, 5.808, 21.536], [5.878, 2.305, 21.348], [5.84, 0.555, 23.305], [6.35, 9.324, 19.313], [5.838, 7.561, 23.305], [9.575, 7.503, 14.955], [1.836, 0.429, 19.719], [5.01, 2.43, 15.343], [0.585, 4.057, 23.297], [9.717, 7.556, 21.823], [9.772, 2.152, 17.432], [9.936, 7.739, 19.66], [2.089, 2.128, 17.912], [0.489, 2.01, 19.181], [7.87, 8.829, 15.06], [7.134, 9.303, 22.93], [4.655, 2.181, 17.808], [3.353, 2.307, 21.545], [5.881, 9.301, 21.347], [9.715, 4.056, 21.822], [0.586, 0.556, 23.298], [4.801, 7.674, 19.724], [8.602, 9.305, 21.537], [4.767, 4.17, 19.699], [7.311, 7.544, 19.338], [4.464, 7.559, 21.835], [9.729, 5.318, 17.074], [8.282, 7.554, 23.353], [3.027, 4.056, 23.357], [1.922, 2.196, 14.79], [5.839, 4.059, 23.306], [9.752, 0.431, 19.6], [8.28, 4.056, 23.349], [1.877, 9.305, 22.93], [7.205, 3.983, 19.116], [0.585, 7.556, 23.298], [1.601, 9.967, 14.504], [0.439, 10.079, 17.474], [5.945, 5.909, 19.248], [4.198, 3.399, 12.994], [5.87, 2.503, 19.307], [0.628, 5.8, 21.341], [6.777, 10.434, 15.204], [1.878, 5.804, 22.929], [7.134, 5.806, 22.93], [2.756, 8.817, 18.469], [4.827, 0.53, 19.772], [7.012, 0.67, 18.254], [9.716, 0.557, 21.824], [3.35, 9.309, 21.544], [3.026, 0.557, 23.36], [3.351, 5.808, 21.543], [0.625, 2.304, 21.343], [8.282, 0.555, 23.352], [4.466, 0.557, 21.836], [5.122, 9.39, 17.746], [5.575, 0.712, 16.481], [0.878, 9.143, 19.189], [3.302, 0.361, 18.377], [4.467, 4.059, 21.833], [9.496, 10.319, 15.288], [0.877, 5.827, 15.758], [7.227, 5.9, 17.431], [0.627, 9.302, 21.342], [8.598, 2.306, 21.536], [1.879, 2.306, 22.929], [3.025, 7.556, 23.358], [8.713, 3.805, 17.768], [9.055, 0.28, 17.36], [0.564, 8.813, 15.761], [6.307, 1.919, 12.303], [2.281, 4.611, 16.369], [7.314, 3.054, 16.352], [6.686, 3.917, 13.811], [1.92, 7.385, 14.966], [9.882, 3.708, 19.514], [9.287, 7.241, 13.447], [3.122, 1.772, 13.131], [6.416, 7.456, 15.393], [3.109, 8.854, 13.752], [4.61, 10.206, 11.441], [0.097, 4.63, 14.312], [4.873, 8.312, 12.32], [0.41, 0.964, 14.258], [0.458, 7.45, 17.297], [3.595, 0.456, 16.355], [4.158, 8.059, 18.264]]}, "run_times": ["melt and quench of 2 cells with the learned potential PET-MAD, 64 runs (163 atoms): 2,626 to 5,977 s each on 4 vCPUs (AMD EPYC, Intel Xeon).", "r²SCAN relaxation, 128 runs (163 atoms): 97 to 1,027 s each on 16 vCPUs (AMD EPYC, Intel Xeon).", "HSE06 single point, 4 runs (163 atoms): 608 to 987 s each on 16 vCPUs (AMD EPYC, Intel Xeon)."]}